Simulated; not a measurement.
{"formula": "Ag5PS4Cl2", "space_group": "Amm2", "property": "Seebeck coefficient against doping and temperature", "of": {"carriers": "electrons"}, "method": {"name": "Boltzmann equation at a constant relaxation time, on HSE06's bands with spin–orbit coupling, as our own script fitted them to its levels and r²SCAN's", "program": "The DFT code and BoltzTraP2 26.3.1", "known_error": "In our only tests with gaps over 1 eV in r²SCAN, on three oxides and TiCoSb, whose gaps reach 2.2 eV, it fell short of all 14 measured coefficients, typically by a third."}, "notes": ["BoltzTraP2 interpolated the bands from 252 k-points that symmetry leaves distinct, and misses further points near the edges by about 1 meV.", "Each mass is that of one parabolic band with as many electrons and the same conductivity or Seebeck coefficient.", "The values without an axis are for grains of all orientations side by side.", "While one sign of carrier conducts, the coefficient depends on how the relaxation time changes with energy, and not on its length. The second set of values has scattering in proportion to the density of states, which in doped crystals missed measurements by more, nearly always falling short, and sometimes had the wrong sign.", "The highest power factor is sought among the dopings of 10¹⁷ to 10²¹ per cm³ that give the coefficient the carriers' own sign, and leave the Fermi level within 0.5 eV of the gap.", "Doping only moves the Fermi level in the static crystal's bands, which is crude at 10²¹ per cm³. Phonon drag and polarons are left out, and whether the crystal can be so doped or so heated isn't calculated.", "The remaining notes are on the crystal's structure and ground state.", "r²SCAN puts Cu's and Ag's filled d levels too high, so such a compound's gap is typically 0.6 to 1.1 eV too narrow, and can close."], "caution": "Some of these results are doubtful; see the notes after them.", "structure": {"cell": {"a": 7.419, "b": 11.22, "c": 6.211}, "sites": [["Ag", "2a", 0, 0, 0], ["Ag", "8f", 0.2803, 0.1945, 0.4562], ["P", "2b", 0.5, 0, 0.0547], ["S", "4c", 0.272, 0, 0.2467], ["S", "4e", 0.5, 0.1463, 0.8524], ["Cl", "4d", 0, 0.1698, 0.7053]], "relaxed_in": "r²SCAN", "starting_structure": "a measured one from the Crystallography Open Database"}, "values": {"net_doping_per_cm3": [1e+18, 1e+19, 1e+20, 1e+21], "seebeck_coefficient_microvolt_per_K": {"300 K": [-324, -144, -39, null], "600 K": [-414, -223, -76, null], "900 K": [-469, -275, -109, null]}, "seebeck_coefficient_with_scattering_by_density_of_states_microvolt_per_K": {"300 K": [-274, -105, -19, null], "600 K": [-362, -175, -40, null], "900 K": [-413, -221, -61, null]}, "seebeck_coefficient_by_axis_microvolt_per_K": {"a": {"300 K": [-323, -144, -39, null], "600 K": [-414, -223, -75, null], "900 K": [-468, -274, -108, null]}, "b": {"300 K": [-324, -144, -39, null], "600 K": [-415, -224, -77, null], "900 K": [-470, -275, -110, null]}, "c": {"300 K": [-324, -144, -39, null], "600 K": [-415, -224, -76, null], "900 K": [-469, -275, -108, null]}}, "conductivity_over_relaxation_time_1e18_per_ohm_m_s": {"300 K": [0.1, 1.0, 8.8, null], "600 K": [0.099, 0.97, 8.6, null], "900 K": [0.093, 0.92, 8.2, null]}, "conductivity_over_relaxation_time_by_axis_1e18_per_ohm_m_s": {"a": {"300 K": [0.088, 0.86, 7.3, null], "600 K": [0.083, 0.82, 7.1, null], "900 K": [0.078, 0.77, 6.8, null]}, "b": {"300 K": [0.13, 1.3, 11, null], "600 K": [0.12, 1.2, 11, null], "900 K": [0.12, 1.2, 10, null]}, "c": {"300 K": [0.094, 0.92, 8.0, null], "600 K": [0.089, 0.88, 7.8, null], "900 K": [0.085, 0.84, 7.5, null]}}, "fermi_level_above_the_conduction_band_bottom_eV": {"300 K": [-0.03, 0.05, 0.27, null], "600 K": [-0.12, 0.02, 0.26, null], "900 K": [-0.23, -0.04, 0.24, null]}, "conductivity_mass_in_electron_masses": {"300 K": [0.27, 0.28, 0.32, null], "600 K": [0.29, 0.29, 0.33, null], "900 K": [0.3, 0.31, 0.34, null]}, "seebeck_mass_in_electron_masses": {"300 K": [0.27, 0.27, 0.28, null], "600 K": [0.27, 0.27, 0.28, null], "900 K": [0.28, 0.28, 0.29, null]}, "highest_power_factor_over_relaxation_time_1e10_W_per_m_K2_s": {"300 K": 2.1, "600 K": 5.8, "900 K": 10}, "doping_at_that_power_factor_per_cm3": {"300 K": 1e+19, "600 K": 3e+19, "900 K": 6e+19}, "seebeck_coefficient_at_that_power_factor_microvolt_per_K": {"300 K": -134, "600 K": -135, "900 K": -142}, "gap_of_these_bands_eV": 2.57}, "ground_state": {"method": "r²SCAN", "program": "dft", "energy_above_hull_meV_per_atom": 0, "magnetic_order": "none"}, "notes_on_the_results": {"notes": ["The bands are r²SCAN's, corrected by a fit to HSE06's own levels at 38 k-points. Near the edges the fit misses a point that is left out of it by about 5 meV, on average.", "The bands have a gap of 2.57 eV, against a gap of 1.81 eV in r²SCAN with spin–orbit coupling.", "Within 0.3 eV of their bottom, the conduction bands have minima at Γ (one valley).", "A null Seebeck coefficient at one doping is where the Fermi level would lie over 0.5 eV beyond the gap, which wasn't calculated."]}, "run_times": {"this_property": ["r²SCAN+SOC single point with band energies, 7 runs (12 atoms, 45 k-points): from 14 s (bands at 8 k-points) to 37 s (bands at 56 k-points) on 16 vCPUs (AMD EPYC), summing to 3.0 min.", "Gaussian-process model of a hybrid's correction to the bands, 3 runs: 1 to 2 s each on 4 vCPUs (Intel Xeon), summing to 4 s.", "HSE06+SOC single point with band energies, 3 runs (12 atoms, 3×3×3 k-mesh, light settings): from 74 s (bands at 9 k-points) to 82 s (bands at 12 k-points) on 32 vCPUs (AMD EPYC), summing to 3.9 min.", "BoltzTraP2, band interpolation and Boltzmann transport (12 atoms, 16 bands, 252 irreducible k-points): 6 s on 4 vCPUs (Intel Xeon).", "BoltzTraP2, band interpolation and search for valleys (12 atoms, 16 bands, 252 irreducible k-points): 2 s on 4 vCPUs (Intel Xeon).", "Together these used 2.9 vCPU-hours."]}}